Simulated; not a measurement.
{"formula": "Mg8InSn4", "space_group": "Pm-3m", "property": "Bader charges", "method": {"name": "r²SCAN, with Bader's analysis of the density", "program": "our DFT code", "known_error": "In our tests on over 100 crystals, our DFT code's and VASP's mean charges of an element differed by 0.01 e in the median, and by about 0.3 e at most, in perchlorates, where our DFT code's match a calculation with all the electrons."}, "notes": ["Sites are numbered by element in the order of the structure's list, and are given only where an element's atoms differ by 0.05 e or more.", "A Bader charge is not an oxidation state: in a salt it's usually smaller, and in an alloy it also counts how the atoms share the space.", "Our own script averages the atoms' charges, and gives any maximum of the density on a bond between two like atoms of a non-metal or metalloid to those atoms.", "Electrons between the atoms, as in an electride, count as an atom's unless the density has a maximum there.", "The values leave out spin–orbit coupling."], "values": {"mean_charges_e": {"Mg": 1.49, "In": -1.04, "Sn": -2.71}, "charges_of_unlike_sites_e": {"Sn1": -3.07, "Sn2": -2.59}, "mean_basin_volumes_Å3": {"Mg": 8.5, "In": 31.8, "Sn": 57.1}}, "structure": {"cell": {"a": 6.9}, "sites": [["Mg", "8g", 0.2547, 0.2547, 0.2547], ["In", "1a", 0, 0, 0], ["Sn", "1b", 0.5, 0.5, 0.5], ["Sn", "3d", 0.5, 0, 0]], "relaxed_in": "r²SCAN", "starting_structure": "a calculated one from the Alexandria database"}, "ground_state": {"method": "r²SCAN", "program": "our DFT code", "energy_above_hull_meV_per_atom": 79, "magnetic_order": "none"}, "run_times": {"this_property": ["Our DFT code, r²SCAN single point with Bader charges (13 atoms, 7×7×7 k-mesh): 29 s on 4 vCPUs (AMD EPYC)."]}}